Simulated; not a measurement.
{"formula": "HgCd3Te4", "space_group": "P-43m", "property": "point defect", "of": {"defect": "Cd vacancy"}, "method": {"name": "HSE06 supercell at one k-point, with the atoms held where r²SCAN+rVV10 left them after a search in PBEsol, and corrected for its size", "program": "VASP 6.6.1, with our DFT code for the band gap and the permittivities, and pydefect 0.10.1 for the correction", "known_error": "This sort of defect wasn't checked systematically, but donors' levels deeper than 0.1 eV were 0.3 eV from measured ones on average, and anion vacancies' 0.5 eV."}, "notes": ["Charges from +4 to −2 were calculated, in a supercell of 48 atoms whose images lie 11.3 Å apart. There, at one mean-value k-point, away from Γ, VASP relaxed 28 defect structures with PBEsol, and then, with r²SCAN+rVV10, the best at each charge that the defect held. A relaxation stops, often at its first step in the second functional, once it is predicted to gain under 4 meV more in the first or 8 meV in the second, and that gain is counted. One that runs out of steps may have up to 50 meV left. The size correction (after Kumagai and Oba) uses a static permittivity of 13.2.", "The remaining notes are on the crystal's structure and ground state.", "The ground state's two gaps alone don't show whether spin–orbit coupling has inverted the bands.", "Without spin–orbit coupling, a narrow gap in r²SCAN+rVV10 of a compound of Sb, Te, Hg or Tl can be too wide as well as too narrow.", "With spin–orbit coupling a gap in r²SCAN+rVV10 is usually too narrow, unless the bands are inverted, so it needn't be nearer the real one than the gap without."], "caution": "Some of these results are doubtful; see the notes after them.", "values": {"host_band_gap_eV": 1.12, "stable_charges": [2, 0, -2], "transition_levels": [{"charges": "+2/0", "above_valence_band_eV": 0.1, "below_conduction_band_eV": 1.02}, {"charges": "0/-2", "above_valence_band_eV": 0.51, "below_conduction_band_eV": 0.61}]}, "structure": {"cell": {"a": 6.519}, "sites": [["Hg", "1a", 0, 0, 0], ["Cd", "3c", 0, 0.5, 0.5], ["Te", "4e", 0.2506, 0.2506, 0.2506]], "relaxed_in": "r²SCAN+rVV10", "starting_structure": "an ordered model of a disordered alloy, made by putting other elements into a structure from the Materials Project or the Crystallography Open Database and relaxing it with the learned potential PET-OMat"}, "ground_state": {"method": "r²SCAN+rVV10", "program": "our DFT code", "energy_above_hull_meV_per_atom": 4, "magnetic_order": "none"}, "notes_on_the_results": {"notes": ["VASP then ran HSE06 on seven of the defect's structures and on the perfect cell, with the atoms held. Those are the states that were stable in r²SCAN or might become so, and the hybrid hasn't tested any other charge. The valence-band top is the perfect cell's highest level, moved by r²SCAN's step from its k-point to the true top, and the gap of 1.1 eV is HSE06's by our DFT code. These values leave out spin–orbit coupling, which narrows the ground state's gap by 0.26 eV.", "As the Fermi level rises through the gap, the defect's charge goes from +2 to 0, then −2. (+2/0) lies 0.10 eV above the valence-band top and 1.02 eV below the conduction-band bottom. It takes more than one electron at once (negative U), and there the charge +1 lies 0.30 eV higher. (0/−2) lies 0.51 eV above the valence-band top and 0.61 eV below the conduction-band bottom. It takes more than one electron at once (negative U), and there the charge −1 lies 0.28 eV higher.", "Counting from the valence-band top, the study from r²SCAN+rVV10's energies, in the same gap, has (0/−2) at 0.36 eV.", "At a charge of −2, its 4 nearest Te (at first 2.82 Å away) move about 0.3 Å inwards. At a charge of 0, its 4 nearest Te (at first 2.82 Å away) move by 0.3 to 0.7 Å inwards, and two Te have formed a bond of 2.83 Å. At a charge of +2, its 4 nearest Te (at first 2.82 Å away) move about 0.65 Å inwards, and 4 atoms have between them formed 2 Te–Te bonds of 2.84 Å.", "At a charge of 0 or above, the vacancy's holes can bond the anions around it in many ways. So further starting structures brought those anions together, or moved one towards the empty site. The most promising new structures, if any, were also relaxed in r²SCAN+rVV10, and count where it finds them clearly lower. A still lower one isn't ruled out. That near the valence-band top, and at so high a charge, (+2/0) may not lie in the gap at all, given the error of the correction for the cell's size.", "Another form of this crystal is 1 meV per atom lower, so this one may be unstable to a distortion that this supercell can't hold."]}, "run_times": {"this_property": ["Our DFT code, r²SCAN single point, 2 runs (8 atoms): 6 s (32 k-points) and 10 s (128 k-points) on 4 vCPUs (AMD EPYC).", "Our DFT code, r²SCAN single point with band energies, 3 runs (8 atoms, 5×5×5 k-mesh): from 9 s (bands at 2 k-points) to 16 s (bands at 36 k-points) on 4 vCPUs (AMD EPYC), summing to 35 s.", "Our DFT code, HSE06 single point (8 atoms, 54 k-points): 28 s on 16 vCPUs (AMD EPYC).", "Our DFT code, r²SCAN DFPT Γ-point phonons, permittivity and Born charges with their ground state (8 atoms, 128 k-points, further k-points of its own for the field's response): 70 s on 16 vCPUs (AMD EPYC).", "pydefect, finite-size charge corrections, 43 runs: 2 to 3 s each on 4 vCPUs, summing to 91 s.", "Its runs, timed or not, include those on the perfect crystal, and the semilocal search for the defect's structures."]}}